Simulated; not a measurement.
{"formula": "Sr2ZnGa", "space_group": "P4/mmm", "property": "Bader charges", "method": {"name": "r²SCAN, with Bader's analysis of the density", "program": "our DFT code", "known_error": "In our tests on over 100 crystals, our DFT code's and VASP's mean charges of an element differed by 0.01 e in the median, and by about 0.3 e at most, in perchlorates, where our DFT code's match a calculation with all the electrons."}, "notes": ["A Bader charge is not an oxidation state: in a salt it's usually smaller, and in an alloy it also counts how the atoms share the space.", "Our own script averages the atoms' charges, and gives any maximum of the density on a bond between two like atoms of a non-metal or metalloid to those atoms.", "Electrons between the atoms, as in an electride, count as an atom's unless the density has a maximum there."], "values": {"mean_charges_e": {"Sr": 1.26, "Zn": -1.14, "Ga": -1.37}, "mean_basin_volumes_Å3": {"Sr": 21.5, "Zn": 35.7, "Ga": 38.3}}, "structure": {"cell": {"a": 3.856, "c": 7.87}, "sites": [["Sr", "2g", 0, 0, 0.2511], ["Zn", "1c", 0.5, 0.5, 0], ["Ga", "1d", 0.5, 0.5, 0.5]], "relaxed_in": "r²SCAN", "starting_structure": "a calculated one from the Alexandria database"}, "ground_state": {"method": "r²SCAN", "program": "our DFT code", "energy_above_hull_meV_per_atom": 74, "magnetic_order": "none"}, "notes_on_the_results": {"notes": ["The remaining notes are on the crystal's structure and ground state.", "Another structure of this formula, one from Alexandria in space group P2_1/m, lies 58 meV per atom below the crystal."]}, "run_times": {"this_property": ["Our DFT code, r²SCAN single point with Bader charges (4 atoms, 1,728 k-points): 31 s on 4 vCPUs (Intel Xeon)."]}}